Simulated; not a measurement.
{"formula": "MnCo", "space_group": "Pmm2", "property": "relaxed structure and formation energy", "method": {"name": "r²SCAN", "program": "dft", "known_error": "On magnetic metals in our tests, it missed measured formation enthalpies by 0.08 eV per atom and volumes by 2% on average. Its competing phases and elements may have used any of our builds. Put on one zero, their energies agreed within 0.13 meV per atom in nine of ten, but about one magnetic run in fifty ended in another state."}, "notes": ["A learned potential took the relaxation's first steps, and DFT finished it. No distortion of lower symmetry was looked for, except any that an order of spins or orbitals brings, so the crystal may be unstable against one.", "The hull is built from a list of measured and predicted phases of these elements, in the same method. Most of those were relaxed by a learned potential and then loosely by DFT, which in a few left the potential's cell as it was.", "In our tests the cohesive energies of 22 transition metals missed by 0.4 eV per atom on average, and a compound carries its elements' errors in proportion.", "The states at the Fermi level are averaged over about 0.1 eV.", "A label such as Mn1 counts that element's sites, in the structure's order.", "The formation energy is relative to antiferromagnetic δ-Mn (lower in r²SCAN than its usual form) and ferromagnetic fcc Co (lower in r²SCAN than its usual form).", "r²SCAN puts the magnetic metals Cr, Fe and Co too low in energy beside many of their compounds, so one that has been made can seem unstable, most of all where that element is among its competing phases. In our tests, the formation energies of CoSb, Co₂P, Zr₂Co, HfCo₂, FeGe, FeSi and Cr₃Si lay about 0.1 to 0.2 eV per atom above measured ones, but those of Pt's alloys with Cr or Fe (CrPt₃, FePt, FePt₃ and Fe₃Pt) lay about as far below.", "r²SCAN can give a metal moments that are too large, or that the real one lacks, and can choose the wrong order.", "r²SCAN's large moments on Mn made several metals' volumes over 5% too large in our tests."], "structure": {"cell": {"a": 4.131, "b": 5.015, "c": 4.795}, "sites": [["Mn", "1a", 0, 0, 0], ["Mn", "1b", 0, 0.5, 0.0287], ["Mn", "2g", 0, 0.2489, 0.5168], ["Co", "1c", 0.5, 0, 0.2915], ["Co", "1d", 0.5, 0.5, 0.3183], ["Co", "2h", 0.5, 0.267, 0.809]], "relaxed_in": "r²SCAN", "before_relaxation": {"source": "a calculated one from the Open Quantum Materials Database", "space_group": "P-6m2", "cell": {"a": 2.454, "c": 3.924}, "sites": [["Mn", "1a", 0, 0, 0], ["Co", "1d", "1/3", "2/3", 0.5]]}}, "values": {"formation_energy_eV_per_atom": 0.105, "energy_above_hull_meV_per_atom": 294, "cohesive_energy_eV_per_atom": 3.87, "band_gap_eV": 0.0, "states_at_fermi_level_per_eV_per_atom": 0.61, "unenhanced_sommerfeld_coefficient_mJ_per_K2_per_mol_of_atoms": 1.43, "density_g_per_cm3": 7.62, "volume_Å3_per_atom": 12.42, "magnetic_order": "ferrimagnetic", "kind_of_order_is_decided_in_this_method": true, "net_moment_μB_per_formula_unit": 3.34, "dimensions_of_bonding": 3, "is_polar": true, "nearest_neighbours_Å": {"Co–Co": 2.34, "Mn–Co": 2.49, "Mn–Mn": 2.5}, "neighbours": {"Mn1": "6 Co (2 at 2.49 and 4 at 2.63 Å) and 6 Mn (2 at 2.51, 2 at 2.63 and 2 at 2.77 Å) [anticuboctahedron]", "Mn2": "6 Co (2 at 2.49 and 4 at 2.60 Å) and 6 Mn (2 at 2.51, 2 at 2.66 and 2 at 2.76 Å) [anticuboctahedron]", "Mn3": "6 Mn at 2.50 to 2.77 Å and 6 Co (2 at 2.50, 2 at 2.60 and 2 at 2.64 Å) [anticuboctahedron]", "Co1": "6 Mn (2 at 2.49 and 4 at 2.64 Å) and 6 Co (2 at 2.51, 2 at 2.67 and 2 at 2.82 Å) [anticuboctahedron]", "Co2": "6 Mn (2 at 2.49 and 4 at 2.60 Å) and 6 Co (2 at 2.51, 2 at 2.63 and 2 at 2.71 Å) [anticuboctahedron]", "Co3": "6 Co (1 at 2.34 and 5 at 2.63 to 2.82 Å) and 6 Mn (2 at 2.50, 2 at 2.60 and 2 at 2.63 Å) [anticuboctahedron]"}, "lowest_mixture_of_other_formulas": [{"formula": "MnCo2", "space_group": "Cmmm", "share_of_atoms": 0.5, "formation_energy_eV_per_atom": -0.151, "structure_is_from": "our own calculations"}, {"formula": "Mn2Co", "space_group": "I4/mmm", "share_of_atoms": 0.5, "formation_energy_eV_per_atom": -0.227, "structure_is_from": "our own calculations"}], "energy_above_that_mixture_meV_per_atom": 294}, "notes_on_the_results": {"notes": ["The crystal's relaxation began in space group P-6m2 with 2 atoms in the primitive cell, and didn't keep that symmetry.", "Another structure of this formula, one from the Materials Project in space group Pm-3m, lies 223 meV per atom below the crystal. That structure has a formation energy of −0.118 eV per atom and 11.5 Å³ per atom, and is listed with 2 atoms in its primitive cell. On its own mesh of k-points, that structure's gap is zero in r²SCAN."]}, "run_times": {"relaxation_and_ground_state": ["The learned potential PET-OMat, first guess at the structure, which DFT may not use (2 atoms): 10 s on 4 vCPUs (AMD EPYC).", "r²SCAN single point, 23 runs (spin-polarised): from 5 s (2 atoms, 2,700 k-points, light settings) to 52 s (8 atoms, 640 k-points, light settings) on 4 vCPUs (AMD EPYC), summing to 5.0 min.", "r²SCAN single point, 11 runs (spin-polarised): from 10 s (8 atoms, 704 k-points, light settings) to 47 s (8 atoms, 2,592 k-points) on 16 vCPUs (AMD EPYC), summing to 4.0 min.", "r²SCAN relaxation, 2 runs (2 atoms, spin-polarised): 24 s (4,212 k-points, 5 steps) and 40 s (5,200 k-points, 11 steps) on 4 vCPUs (AMD EPYC).", "r²SCAN relaxation, 15 runs (spin-polarised): from 8 s (4 atoms, 770 k-points, 5 steps) to 81 s (8 atoms, 2,592 k-points, 7 steps) on 16 vCPUs (AMD EPYC), summing to 6.6 min.", "r²SCAN single point, 2 runs (2 atoms, spin-polarised, light settings): 8 s (2,560 k-points) and 11 s (3,000 k-points) on 4 vCPUs (AMD EPYC).", "r²SCAN single point with band energies (8 atoms, 2,592 k-points, bands at 360 k-points, spin-polarised): 61 s on 16 vCPUs (AMD EPYC).", "Together these used 3.5 vCPU-hours."]}}